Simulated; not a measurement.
{"formula": "HfNbMo", "space_group": "Amm2", "property": "orbital make-up of the electronic states", "method": {"name": "r²SCAN, with Löwdin's projections of the states", "program": "our DFT code", "known_error": "In our tests on 61 crystals, our DFT code and VASP agreed within 0.05 eV on a centre and 1 point on a share nine times in ten, but another choice of orbitals often changes a share by 10 to 60% of itself, and typically moves a centre by 0.1 eV, or by 0.3 for an early metal's d and 0.7 for a metal's p."}, "notes": ["Our DFT code projects the states on free atoms' orbitals, made orthogonal by Löwdin's method, and our own script averages over energy, so counts and shares are approximate.", "A shell's centre is the mean energy of the middle 80% of its filled states, over all its element's atoms, and its marks are the means around their 10% and 90% points. Its count includes its share of the bonds, so a formally empty shell has one too.", "Energies are from the Fermi level, and states are counted down to −17 eV. A shell may have gaps between its marks, so its centre is a mean and needn't be a level. Weight in a distant band can pull a mark far out, and the centre too.", "Densities of states are of both spins, and are converged to about 5%, except beside narrow peaks and in dips. Those at the Fermi level are averaged over about 0.1 eV, so beside a steep edge they take in its tail.", "The rest of the states lies in shells that aren't named, such as most elements' outer s, or in no orbital, as between the atoms. Most metals' empty p shells aren't projected on, so their neighbours' counts and shares take in part of that weight.", "These states are calculated without spin–orbit coupling, which would split Hf 5d."], "structure": {"cell": {"a": 8.796, "b": 5.489, "c": 9.341}, "sites": [["Hf", "4c", 0.1933, 0, 0], ["Hf", "4c", 0.318, 0, 0.3343], ["Nb", "4c", 0.2552, 0, 0.6655], ["Nb", "4d", 0, 0.243, 0.2531], ["Mo", "2a", 0, 0, 0.4985], ["Mo", "2b", 0.5, 0, 0.8381], ["Mo", "4e", 0.5, 0.2422, 0.0811]], "relaxed_in": "r²SCAN", "starting_structure": "a calculated one from the Alexandria database"}, "values": {"filled_shells": {"Hf 5d": {"electrons_per_atom": 2.8, "centre_eV": -1.43, "lower_mark_eV": -3.4, "upper_mark_eV": -0.3}, "Nb 4d": {"electrons_per_atom": 4.3, "centre_eV": -1.8, "lower_mark_eV": -3.6, "upper_mark_eV": -0.4}, "Mo 4d": {"electrons_per_atom": 5.3, "centre_eV": -2.03, "lower_mark_eV": -3.8, "upper_mark_eV": -0.6}}, "states_at_the_fermi_level_per_eV_per_atom": 0.9, "mean_states_per_eV_per_atom_in_ranges_from_the_fermi_level": {"−1.5 to 0 eV": 1.32, "−0.3 to 0 eV": 1.09, "0 to 0.3 eV": 0.71, "0 to 1.5 eV": 0.72}, "shares_at_the_fermi_level_percent": {"Hf 5d": 32, "Nb 4d": 28, "Mo 4d": 24, "the rest": 15}, "states_at_the_fermi_level_per_eV_per_atom_of_its_element": {"Hf 5d": 0.87, "Nb 4d": 0.77, "Mo 4d": 0.66}}, "ground_state": {"method": "r²SCAN", "program": "our DFT code", "energy_above_hull_meV_per_atom": 25, "magnetic_order": "none"}, "notes_on_the_results": {"notes": ["Within 1.5 eV of the Fermi level the density of states, per eV and atom and averaged over about 0.1 eV, is highest (1.44) at −0.80 eV. Within 1.5 eV of the Fermi level it is lowest (0.52) at +0.55 eV.", "The remaining notes are on the crystal's structure and ground state.", "Another structure of this formula, one from Alexandria in space group Imma, lies 21 meV per atom below the crystal."]}, "run_times": {"this_property": ["Our DFT code, r²SCAN single point with density of states (12 atoms, 256 k-points, 1,568-point k-mesh for the density of states): 67 s on 16 vCPUs (AMD EPYC)."]}}